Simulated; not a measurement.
{"formula": "Y3ScAs4", "space_group": "P2/c", "property": "band gap", "method": {"name": "HSE06, without phonons or spin–orbit coupling", "program": "dft", "known_error": "In our tests HSE06 closed several narrow gaps, of up to 0.3 eV, and an optical one of 0.75 eV. A zero can also be false where the real crystal has a lower symmetry."}, "values": {"band_gap_eV": 0.0}, "structure": {"cell": {"a": 7.031, "b": 8.124, "c": 7.036, "beta": 109.46}, "sites": [["Y", "2e", 0, 0.1239, 0.25], ["Y", "2e", 0, 0.6266, 0.25], ["Y", "2f", 0.5, 0.3737, 0.25], ["Sc", "2f", 0.5, 0.8764, 0.25], ["As", "4g", 0.2543, 0.3698, 0.5053], ["As", "4g", 0.2604, 0.1194, 0.9994]], "relaxed_in": "r²SCAN", "starting_structure": "a calculated one from the Alexandria database"}, "ground_state": {"method": "r²SCAN", "program": "dft", "energy_above_hull_meV_per_atom": 19, "band_gap_eV": 0.0, "magnetic_order": "none"}, "notes_on_the_results": {"notes": ["The valence and conduction bands overlap, by at least 0.59 eV."]}, "run_times": {"this_property": ["HSE06 single point with band energies (16 atoms, 40 k-points, bands at 3 k-points): 25 s on 16 vCPUs (AMD EPYC)."]}}